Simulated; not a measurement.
{"formula": "MgS", "space_group": "F-43m", "property": "formation and cohesive energy", "units": {"formation energy": "eV per atom", "cohesive energy": "eV per atom"}, "notes": ["These energies are for 0 K, without zero-point motion, and without spin–orbit coupling unless their method names it.", "The starting structure is a calculated one from the Open Quantum Materials Database, with 2 atoms in the primitive cell.", "A method without structure_from relaxed the crystal itself. Its time sums all of its runs on this crystal, with any search of magnetic orders. A method with structure_from starts from that ground state, whose runs its time leaves out, and so does one with relaxed_again_from, which then relaxes the crystal by its own method. Runs on elements and free atoms, which many crystals share, are mostly left out too. Machines differ, so like runs' times can differ severalfold. K-points are counted before symmetry."], "calculated": {"the local density approximation": [{"method": "LDA", "program": "our DFT code", "notes": ["Its PAW files were made for PBE, and in tests two programs' LDA formation energies typically differed by 0.01 eV per atom, and by 0.02 in oxides."], "values": {"formation energy": -1.454}, "vCPU_hours": 0.016, "longest_run": "Our DFT code, LDA single point (2 atoms, 6×6×6 k-mesh, spin-polarised): 3 s on 4 vCPUs (AMD EPYC)"}], "GGAs": [{"method": "BLYP", "program": "our DFT code", "values": {"formation energy": -1.637}, "vCPU_hours": 0.022, "longest_run": "Our DFT code, BLYP single point (2 atoms, 6×6×6 k-mesh, spin-polarised): 3 s on 4 vCPUs (AMD EPYC)"}, {"method": "PBE", "program": "VASP 6.6.1", "values": {"formation energy": -1.42}}, {"method": "PBE", "program": "our DFT code", "values": {"formation energy": -1.429}, "vCPU_hours": 0.022, "longest_run": "Our DFT code, PBE single point (2 atoms, 6×6×6 k-mesh, spin-polarised): 3 s on 4 vCPUs (AMD EPYC)"}, {"method": "PBEsol", "program": "our DFT code", "values": {"formation energy": -1.409}, "vCPU_hours": 0.017, "longest_run": "Our DFT code, PBEsol single point (2 atoms, 6×6×6 k-mesh, spin-polarised): 3 s on 4 vCPUs (AMD EPYC)"}, {"method": "PBEsol", "program": "VASP 6.6.1", "values": {"formation energy": -1.403}}, {"method": "revPBE", "program": "our DFT code", "values": {"formation energy": -1.39}, "vCPU_hours": 0.027, "longest_run": "Our DFT code, revPBE relaxation (2 atoms, 6×6×6 k-mesh, 5 steps): 7 s on 4 vCPUs (Intel Xeon)"}, {"method": "RPBE", "program": "our DFT code", "values": {"formation energy": -1.388}, "vCPU_hours": 0.022, "longest_run": "Our DFT code, RPBE single point (2 atoms, 6×6×6 k-mesh, spin-polarised): 4 s on 4 vCPUs (AMD EPYC)"}], "GGAs with dispersion forces": [{"method": "BEEF-vdW", "program": "VASP 6.6.1", "values": {"formation energy": -1.494}}, {"method": "optB86b-vdW", "program": "VASP 6.6.1", "values": {"formation energy": -1.506}}, {"method": "optB88-vdW", "program": "VASP 6.6.1", "values": {"formation energy": -1.6}}, {"method": "PBE+D3", "program": "our DFT code", "values": {"formation energy": -1.455}, "vCPU_hours": 0.019, "longest_run": "Our DFT code, PBE+D3 relaxation (2 atoms, 6×6×6 k-mesh, 5 steps): 4 s on 4 vCPUs (AMD EPYC)"}, {"method": "rev-vdW-DF2", "program": "VASP 6.6.1", "values": {"formation energy": -1.511}}, {"method": "revPBE+D3", "program": "our DFT code", "values": {"formation energy": -1.459}, "vCPU_hours": 0.018, "longest_run": "Our DFT code, revPBE+D3 single point (2 atoms, 6×6×6 k-mesh, spin-polarised): 3 s on 4 vCPUs (AMD EPYC)"}, {"method": "rVV10", "program": "VASP 6.6.1", "values": {"formation energy": -1.527}}, {"method": "vdW-DF-cx", "program": "VASP 6.6.1", "values": {"formation energy": -1.47}}, {"method": "vdW-DF2", "program": "VASP 6.6.1", "values": {"formation energy": -1.725}}, {"method": "vdW-DF3-opt2", "program": "VASP 6.6.1", "values": {"formation energy": -1.507}}], "meta-GGAs": [{"method": "LAK", "program": "VASP 6.6.1", "values": {"formation energy": -1.672}}, {"method": "MS2", "program": "VASP 6.6.1", "values": {"formation energy": -1.576}}, {"method": "OFR2", "program": "VASP 6.6.1", "notes": ["In our tests this functional took one or more elements, which it isn't run on, to energies that seem too low by over 0.1 eV per atom. A compound could do the same."], "values": {"formation energy": -1.473}}, {"method": "revTPSS", "program": "VASP 6.6.1", "notes": ["In our tests this functional took one or more elements, which it isn't run on, to energies that seem too low by over 0.1 eV per atom. A compound could do the same."], "values": {"formation energy": -1.483}}, {"method": "r²SCAN", "program": "our DFT code", "values": {"formation energy": -1.645, "cohesive energy": 3.98}, "vCPU_hours": 0.03, "longest_run": "Our DFT code, r²SCAN single point with band energies (2 atoms, 6×6×6 k-mesh, bands at 9 k-points): 6 s on 4 vCPUs (Intel Xeon Platinum 8259CL)"}, {"method": "r²SCAN", "program": "VASP 6.6.1", "values": {"formation energy": -1.653, "cohesive energy": 3.97}}, {"method": "r²SCAN", "program": "ABINIT 10.8.3", "values": {"formation energy": -1.653}}, {"method": "r²SCAN+D3", "program": "our DFT code", "values": {"formation energy": -1.653}, "vCPU_hours": 0.02, "longest_run": "Our DFT code, r²SCAN+D3 single point (2 atoms, 6×6×6 k-mesh, spin-polarised): 4 s on 4 vCPUs (AMD EPYC)"}, {"method": "r²SCAN+D4", "program": "our DFT code", "values": {"formation energy": -1.67}, "vCPU_hours": 0.018, "longest_run": "Our DFT code, r²SCAN+D4 single point (2 atoms, 6×6×6 k-mesh, spin-polarised): 4 s on 4 vCPUs (AMD EPYC)"}, {"method": "r²SCAN+rVV10", "program": "our DFT code", "values": {"formation energy": -1.641, "cohesive energy": 4.09}, "vCPU_hours": 0.026, "longest_run": "Our DFT code, r²SCAN+rVV10 single point (2 atoms, 1,024 k-points): 7 s on 4 vCPUs (Intel Xeon Platinum 8259CL)"}, {"method": "r²SCAN-L", "program": "VASP 6.6.1", "notes": ["In our tests this functional took one or more elements, which it isn't run on, to energies that seem too low by over 0.1 eV per atom. A compound could do the same."], "values": {"formation energy": -1.59}}, {"method": "SCAN", "program": "VASP 6.6.1", "values": {"formation energy": -1.664}}], "hybrid functionals": [{"method": "B3LYP", "program": "our DFT code", "values": {"formation energy": -1.762}, "vCPU_hours": 0.13, "longest_run": "Our DFT code, B3LYP relaxation (2 atoms, 4×4×4 k-mesh, 4 steps): 16 s on 16 vCPUs (Intel Xeon)"}, {"method": "HSE06", "program": "our DFT code", "values": {"formation energy": -1.568}, "vCPU_hours": 0.069, "longest_run": "Our DFT code, r²SCAN single point with band energies (2 atoms, 6×6×6 k-mesh, bands at 9 k-points): 6 s on 4 vCPUs (Intel Xeon Platinum 8259CL)"}, {"method": "HSE06", "program": "VASP 6.6.1", "values": {"formation energy": -1.558}}, {"method": "HSE06+D3", "program": "our DFT code", "values": {"formation energy": -1.598}, "vCPU_hours": 0.074, "longest_run": "Our DFT code, r²SCAN+rVV10 single point (2 atoms, 1,024 k-points): 7 s on 4 vCPUs (Intel Xeon Platinum 8259CL)"}, {"method": "HSEsol", "program": "our DFT code", "values": {"formation energy": -1.568}, "vCPU_hours": 0.062, "longest_run": "Our DFT code, r²SCAN single point (2 atoms, 9×9×9 k-mesh): 5 s on 4 vCPUs (Intel Xeon Platinum 8488C)"}, {"method": "PBE0", "program": "our DFT code", "values": {"formation energy": -1.58}, "vCPU_hours": 0.073, "longest_run": "Our DFT code, r²SCAN single point with band energies (2 atoms, 6×6×6 k-mesh, bands at 9 k-points): 6 s on 4 vCPUs (Intel Xeon Platinum 8259CL)"}, {"method": "r²SCAN0", "program": "our DFT code", "values": {"formation energy": -1.714}, "vCPU_hours": 0.076, "longest_run": "Our DFT code, r²SCAN0 relaxation (2 atoms, 4×4×4 k-mesh, 4 steps): 7 s on 16 vCPUs (Intel Xeon)"}, {"method": "r²SCANh", "program": "our DFT code", "values": {"formation energy": -1.675}, "vCPU_hours": 0.073, "longest_run": "Our DFT code, r²SCAN single point with band energies (2 atoms, 6×6×6 k-mesh, bands at 11 k-points): 9 s on 4 vCPUs (AMD EPYC 7R43)"}]}, "without_a_value": [{"methods": ["AM05 in VASP"], "why": "It ran, and gave no value of this that we count. Its report says: Elemental S couldn't be calculated in AM05, so there is no formation energy."}]}